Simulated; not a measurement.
{"formula": "BCl3", "space_group": "P6_3/m", "property": "band gap", "method": {"name": "HSE06, without phonons or spin–orbit coupling, but for the values that name the coupling", "program": "dft", "known_error": "In our tests on crystals of molecules or rare-gas atoms, HSE06's gap was 2 to 4.6 eV narrower than our G₀W₀'s and 3.8 narrower than one measured band gap, though 0.3 above one edge of absorption."}, "notes": ["HSE06's band edges were sought on its k-mesh, at points where the ground state's bands lie at or near their edges, and where its own levels pointed to a narrower gap. So a place that symmetry doesn't fix is usually taken from those bands, and is only rough.", "Coordinates of k are in the reciprocal axes of the conventional cell."], "values": {"band_gap_eV": 5.91, "gap_type": "indirect", "valence_top_at": "K", "conduction_bottom_at": "Γ", "least_direct_gap_eV": 6.31, "least_direct_gap_at": "near k = (0.48, 0, 0.17)", "band_gap_with_spin_orbit_eV": 5.91}, "structure": {"cell": {"a": 6.003, "c": 6.356}, "sites": [["B", "2c", "1/3", "2/3", 0.25], ["Cl", "6h", 0.0523, 0.3686, 0.25]], "relaxed_in": "r²SCAN+rVV10", "starting_structure": "a measured one from the Crystallography Open Database"}, "ground_state": {"method": "r²SCAN+rVV10", "program": "dft", "energy_above_hull_meV_per_atom": 0, "band_gap_eV": 4.94, "magnetic_order": "none"}, "notes_on_the_results": {"notes": ["Spin–orbit coupling doesn't change the gap in r²SCAN on this structure, and so is taken not to change HSE06's.", "The remaining notes are on the crystal's structure and ground state.", "Its volume ends 5% smaller than in the measured structure from which it began. The calculation leaves out thermal and zero-point expansion."]}, "run_times": {"this_property": ["HSE06 single point with band energies (8 atoms, 3×3×3 k-mesh, bands at 5 k-points): 11 s on 16 vCPUs (AMD EPYC).", "r²SCAN single point, 2 runs (8 atoms): 6 s (4×4×4 k-mesh) and 7 s (6×6×6 k-mesh) on 4 vCPUs (AMD EPYC).", "r²SCAN single point with band energies, 2 runs (8 atoms, 4×4×4 k-mesh): 8 s (bands at 40 k-points) and 9 s (bands at 69 k-points) on 4 vCPUs (AMD EPYC).", "r²SCAN+SOC single point with band energies (8 atoms, 4×4×4 k-mesh, with a search for the band edges over many further k-points): 6 s on 16 vCPUs (AMD EPYC).", "Together these used 6.5 vCPU-minutes.", "Of these, the runs added for a study of the band edges with spin–orbit coupling (methods run: r²SCAN, r²SCAN+SOC) used 3.6 vCPU-minutes.", "A calculation may also rest on runs that weren't added for it."]}}